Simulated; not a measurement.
{"formula": "Ra2AmNbO6", "space_group": "Fm-3m", "property": "band gap", "method": {"name": "HSE06, without phonons or spin–orbit coupling", "program": "our DFT code", "known_error": "We have no test on such magnets, and in our tests on four magnetic dioxides of actinides HSE06 missed the measured gap by 0.3 eV on average."}, "notes": ["The least direct gap is taken within one spin.", "With americium this gap may depend on the code: in our one test, of its diiodide, VASP's was 0.4 eV narrower than our DFT code's.", "Spin–orbit coupling, which is left out, splits a partly filled f shell, and may change this gap markedly.", "The remaining notes are on the crystal's structure and ground state.", "Nearly all the compounds of Am and Ra from which the hull is built are copies of like elements' compounds, so a missing competing phase is likelier than usual.", "A partly filled 5f shell has several states in r²SCAN, and a calculation can end in one that is up to 0.1 eV per atom above the lowest, with another gap and another ranking of the magnetic orders. In our tests against measurement, r²SCAN bound trivalent americium too weakly, by about 0.8 eV for each Am atom, and tetravalent by 0.4. So it can make americium divalent where it really isn't.", "The ground state's moments on americium are the spins alone, without the orbital moments that spin–orbit coupling brings. In trivalent americium, the usual kind, the orbital moment cancels the spin, so americium may really have no moment.", "r²SCAN puts the filled 5f levels of americium too high and the empty ones too low, so the real gap may be much wider than r²SCAN's, as it was by 1.5 to 2 eV in our tests of three dioxides.", "r²SCAN can choose the wrong magnetic order, or give one to a crystal that really has none."], "caution": "Some of these results are doubtful; see the notes after them.", "values": {"band_gap_eV": 2.5, "gap_type": "indirect", "valence_top_at": "Γ", "conduction_bottom_at": "X", "least_direct_gap_eV": 2.57, "least_direct_gap_at": "X", "band_gap_with_spin_orbit_eV": null}, "structure": {"cell": {"a": 8.662}, "sites": [["Ra", "8c", 0.25, 0.25, 0.25], ["Am", "4a", 0, 0, 0], ["Nb", "4b", 0.5, 0.5, 0.5], ["O", "24e", 0.2685, 0, 0]], "relaxed_in": "r²SCAN", "starting_structure": "a guess, made by putting other elements into another crystal's structure, with its cell estimated from like compounds, by learned potentials and a fit to DFT's volumes"}, "ground_state": {"method": "r²SCAN", "program": "our DFT code", "energy_above_hull_meV_per_atom": 0, "band_gap_eV": 0.34, "band_gap_with_spin_orbit_eV": 0.31, "magnetic_order": "ferromagnetic", "kind_of_order_is_decided_in_this_method": false}, "notes_on_the_results": {"notes": ["Both edges belong to the majority spin.", "HSE06's state is the lower of two that were found with the d or f orbitals filled differently, by 2 meV per atom.", "HSE06 with spin–orbit coupling isn't set up here for magnets. The change that the coupling makes in r²SCAN would leave a gap of 2.47 eV, but what it does to this partly filled shell there needn't hold in HSE06.", "The remaining notes are on the crystal's structure and ground state.", "The magnetic order is undecided, since the lowest states are too close to rank with confidence.", "A distortion to a lower symmetry strains the crystal by up to 1.3% and shifts atoms by up to 0.03 Å, which is averaged out in the structure that is given."]}, "run_times": {"this_property": ["Our DFT code, HSE06 single point with band energies, 2 runs (10 atoms, 75 k-points, bands at 6 k-points, spin-polarised): 7.3 to 9.8 min each on 16 vCPUs (Intel Xeon).", "Our DFT code, PBEsol+U single point, 2 runs (10 atoms, 16 k-points, spin-polarised): 11 to 14 s each on 4 vCPUs (Intel Xeon).", "Our DFT code, PBEsol+U search for the lowest filling of the orbitals (10 atoms, 16 k-points, spin-polarised, light settings): 73 s on 4 vCPUs (Intel Xeon).", "Together these used 4.7 vCPU-hours."]}}